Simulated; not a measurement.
{"formula": "Mg3Hf2ZrN6", "space_group": "C2/m", "property": "surface energy and band edges", "of": {"face": "(1 0 -1)", "termination": "Mg3Hf2ZrN6, with Mg3Hf2ZrN6 at 2.24 Å beneath it as cut"}, "method": {"name": "r²SCAN on a slab, with HSE06 for the band edges that are marked so", "program": "dft", "known_error": "In our tests on ten faces, ionisation energies were on average 0.4 eV off in HSE06 and 0.8 in r²SCAN, and up to 1.1 and 1.7 too low (MgO), and seven faces' affinities 0.3 and 0.4 eV off on average, and up to 0.9 and 1.2; the surface energy is untested."}, "notes": ["The band edges are the crystal's own, and leave out the face's states in the gap.", "The cut breaks 9.9 Mg–N (2.27 to 2.29 Å), 6.6 Hf–N (2.20 Å) and 3.3 Zr–N (2.22 Å) bonds per nm², for the two new faces together.", "The slab is bare and stoichiometric. A learned potential (PET-OMat) chose its cut and starting positions, from which r²SCAN relaxed it, with its middle held. A reconstruction may have been missed.", "The values leave out spin–orbit coupling.", "The remaining notes are on the crystal's structure and ground state.", "The gap in r²SCAN is typically 20 to 30% too narrow, by our tests."], "values": {"surface_energy_J_per_m2": 1.32, "ionisation_energy_eV": 4.33, "electron_affinity_eV": 2.8, "ionisation_energy_hse06_eV": 4.7, "electron_affinity_hse06_eV": 2.58, "gap_at_face_eV": 1.4, "filled_surface_states_above_valence_top_eV": 0.12, "tensile_surface_stress_averaged_over_directions_N_per_m": 3.2, "outer_atoms_move_out_from_slab_middle_A": {"N": -0.02, "Mg": -0.05, "Hf": -0.08, "Zr": -0.04}}, "structure": {"cell": {"a": 5.529, "b": 9.576, "c": 5.443, "beta": 109.79}, "sites": [["Mg", "2a", 0, 0, 0], ["Mg", "4g", 0, 0.333, 0], ["Hf", "4h", 0, 0.1667, 0.5], ["Zr", "2d", 0, 0.5, 0.5], ["N", "4i", 0.2437, 0, 0.7377], ["N", "8j", 0.2468, 0.3322, 0.7372]], "relaxed_in": "r²SCAN", "starting_structure": "a calculated one from the Alexandria database", "slab": {"atoms": 96, "thickness_A": 18.0, "surface_cell": {"a": 6.31, "b": 9.58, "gamma": 90.0}}}, "ground_state": {"method": "r²SCAN", "program": "dft", "energy_above_hull_meV_per_atom": 13, "magnetic_order": "none"}, "run_times": {"this_property": ["The learned potential PET-OMat, first guess at the structure, which DFT may not use (12 atoms): 11 s on 4 vCPUs (AMD EPYC).", "The learned potential PET-OMat, screening and relaxations of candidate slabs, 3 runs (at most 128 atoms): from 34 s (1 face) to 5.3 min (17 faces) on 16 vCPUs, summing to 6.7 min.", "r²SCAN relaxation in a fixed cell, 6 runs (6 k-points, cell with vacuum): from 13 s (48 atoms, 7 steps) to 46 s (96 atoms, 5 steps) on 16 vCPUs (AMD EPYC), summing to 2.6 min.", "r²SCAN single point, 8 runs (cell with vacuum): from 9 s (48 atoms, 6 k-points) to 35 s (96 atoms, 12 k-points) on 16 vCPUs (AMD EPYC), summing to 3.0 min.", "r²SCAN single point, 4 runs: from 17 s (12 atoms, 99 k-points) to 43 s (60 atoms, 4 k-points, cell with vacuum) on 4 vCPUs (Intel Xeon), summing to 1.8 min.", "r²SCAN single point with band energies, 3 runs (cell with vacuum): from 53 s (96 atoms, 12 k-points, bands at 14 k-points) to 2.5 min (96 atoms, 9 k-points, bands at 20 k-points) on 16 vCPUs, summing to 5.7 min.", "r²SCAN single point with band energies, 2 runs (12 atoms, bands at 1 k-point): 7 s (80 k-points) and 7 s (4×4×4 k-mesh) on 4 vCPUs (AMD EPYC).", "HSE06 single point with band energies (12 atoms, 80 k-points, bands at 3 k-points): 14 s on 16 vCPUs (AMD EPYC).", "HSE06 single point, 3 runs (cell with vacuum): from 58 s to 89 s (both of those: 60 atoms, 4 k-points) on 16 vCPUs, summing to 3.7 min.", "Together these used 6.0 vCPU-hours.", "These runs were for 3 cuts of its faces together."]}}